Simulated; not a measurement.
{"formula": "TlCu4Se3", "space_group": "P4/mmm", "property": "electric field gradients and quadrupole couplings", "method": {"name": "r²SCAN", "program": "our DFT code", "known_error": "In our tests on 74 crystals, 83 quadrupole couplings of various elements lay typically 10% from the measured ones, and within 25% four times in five, though small ones can be far off."}, "notes": ["The gradients are for atoms at rest. Vzz is the tensor's principal value of largest size. A coupling is the size of eQVzz/h, for the isotope's tabulated quadrupole moment Q (Stone, IAEA, INDC(NDS)-0833, 2021). A site's number counts its element's sites in the structure's order.", "Spin–orbit coupling is left out, which can move the gradients at and beside Tl. In our tests it moved some heavy elements' by next to nothing, and Bi's in Bi₂Se₃ by over half.", "We haven't compared a gradient at Tl with measurement, so the known error doesn't cover it."], "caution": "Some of these results are doubtful; see the notes after them.", "structure": {"cell": {"a": 3.904, "c": 10.188}, "sites": [["Tl", "1a", 0, 0, 0], ["Cu", "4i", 0, 0.5, 0.3397], ["Se", "1b", 0, 0, 0.5], ["Se", "2h", 0.5, 0.5, 0.2002]], "relaxed_in": "r²SCAN", "starting_structure": "a calculated one from the Materials Project"}, "values": {"sites": {"Tl": {"Vzz_1e21_V_per_m2": 1.62, "asymmetry": 0.0}, "Cu": {"Vzz_1e21_V_per_m2": -2.77, "asymmetry": 0.03, "Vzz_axis": "at right angles to c", "isotope": "63Cu", "quadrupole_coupling_size_MHz": 14.8, "highest_NQR_line_MHz": 7.38}, "Se1": {"Vzz_1e21_V_per_m2": -1.82, "asymmetry": 0.0}, "Se2": {"Vzz_1e21_V_per_m2": null}}}, "ground_state": {"method": "r²SCAN", "program": "our DFT code", "energy_above_hull_meV_per_atom": 18, "magnetic_order": "none"}, "repeats": [{"of": "a calculation of field gradients", "report": ["Where the record gives no value, any figure that this repeat has for it isn't a value either.", "Electric field gradients at Cu, by VASP in r²SCAN, for the crystal at rest. Vzz is the tensor's principal value of largest size, in 10²¹ V/m², and η its asymmetry. C_Q is the size of eQVzz/h, for ⁶³Cu, which has spin 3/2 and Q = −220 mb. Every atom is held where it was in our DFT code's calculation of the field gradients.", "Cu: Vzz = −2.80 at right angles to c and η = 0.04, so ⁶³Cu has C_Q = 14.9 MHz and its NQR line at 7.46 MHz.", "Among this site's atoms, Vzz lies along 2 different directions.", "Vzz at other sites: Tl +2.52, Se1 −1.73, Se2 −0.08. Vzz at Se2 is unsure, since it changes much with the k-points.", "Spin–orbit coupling is left out, which can move the gradients at and beside Tl.", "In our tests in r²SCAN, gradients of over 10²¹ V/m² differed between the two codes by 2.5% in the median, and by 14% or more at one site in ten.", "The number of sites follows from the structure, which the repeat holds, so it isn't checked."]}], "notes_on_the_results": {"notes": ["In 10²¹ V/m², Vzz comes out as −0.11 (asymmetry 0.00) at Se2. That isn't given as a value, since it changes much with the k-points.", "Among the atoms of Cu, Vzz lies along 2 different directions.", "By Löwdin's projections, Cu's d orbitals hold 9.79 electrons, and dxy + dx²−y² − (dxz + dyz)/2 − dz² is 0.00, with z along the axis of Vzz. These counts move charge from anions to cations, so they compare only between sites with like neighbours, and to about 0.03 electron. A positive imbalance makes Vzz more positive, but uneven p orbitals, which aren't counted, often outweigh it.", "At Tl and Se1, a coarser mesh of k-points may change the gradient by up to a quarter, or by 0.04 × 10²¹ V/m² where it is small."]}, "run_times": {"this_property": ["Our DFT code, r²SCAN single point with electric field gradients (8 atoms, 2,560 k-points): 12 s on 16 vCPUs (AMD EPYC).", "Our DFT code, r²SCAN single point with electric field gradients (8 atoms, 1,152 k-points): 44 s on 4 vCPUs (AMD EPYC).", "Our DFT code, r²SCAN single point (8 atoms, 588 k-points): 30 s on 4 vCPUs (AMD EPYC).", "Together these used 8.1 vCPU-minutes."]}}